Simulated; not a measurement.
{"formula": "YFe6Ga6", "space_group": "Immm", "property": "phonon spectrum", "method": {"name": "harmonic phonons by finite displacements in r²SCAN", "program": "The DFT code for the forces and phonopy 4.13 for the interpolation, with our own scripts for the force constants and sums", "known_error": "In our tests on crystals that r²SCAN makes magnetic metals, the highest optical frequency at Γ, without any longitudinal shift, was typically 4% from the measured one and at worst 19% (12 crystals), but it gave a stable ferromagnet (hcp Co) a large imaginary mode in two programs."}, "notes": ["The force constants are from frozen waves at 12 distinct wavevectors, on a superlattice that is at least 17 Å across.", "The k-mesh stands for a supercell 40 Å across, and not the 48 or more that we aim at in a metal, to keep within our limits on one calculation's memory and time.", "The electrons are smeared by 0.15 eV, which weakens any anomaly that comes from the Fermi surface.", "The sums over the modes are given whether or not the crystal survives to each temperature, and leave out anharmonicity, thermal expansion, the electrons' part and the spins' part.", "The k-points can move a metal's low modes far: in our tests a denser mesh raised one by half in one metal, and made a large imaginary one real in another.", "An instability that the Fermi surface causes between the calculated wavevectors could be missed, as could a weak one to a uniform strain.", "The Debye temperature is that of a Debye spectrum with the same mean frequency, and can lie far from the usual one, which rests on the sound waves.", "The dispersion's lines are in the reciprocal axes of the conventional cell, and run from Γ up to the wave that doubles the primitive cell.", "Wavevectors q are in the reciprocal axes of the conventional cell.", "The remaining notes are on the crystal's structure and ground state.", "r²SCAN can give a metal moments that are too large, or that the real one lacks, and can choose the wrong order."], "structure": {"cell": {"a": 5.009, "b": 8.553, "c": 8.627}, "sites": [["Y", "2a", 0, 0, 0], ["Fe", "4h", 0, 0.2579, 0.5], ["Fe", "8k", 0.25, 0.25, 0.25], ["Ga", "4g", 0, 0.3338, 0], ["Ga", "4i", 0, 0, 0.3459], ["Ga", "4j", 0.5, 0, 0.1884]], "relaxed_in": "r²SCAN", "starting_structure": "a calculated one from the Materials Project"}, "values": {"has_imaginary_modes": false, "highest_frequency_cm-1": 303, "optical_frequencies_at_gamma_cm-1": [101, 106, 108, 113, 116, 122, 127, 131, 157, 165, 167, 172, 175, 176, 177, 181, 186, 189, 199, 203, 204, 210, 215, 227, 228, 229, 231, 236, 240, 257, 267, 267, 270, 276, 292, 295], "frequencies_at_zone_boundary_cm-1": {"q = (0, 1/2, 1/2)": [70, 79, 84, 101, 101, 117, 118, 118, 122, 128, 134, 135, 141, 151, 155, 167, 175, 176, 177, 179, 194, 196, 205, 207, 218, 219, 221, 225, 237, 244, 245, 247, 253, 256, 257, 267, 275, 295, 298], "q = (1/2, 0, 1/2)": [71, 85, 92, 100, 111, 117, 126, 127, 130, 132, 141, 150, 151, 161, 167, 167, 168, 175, 176, 177, 180, 203, 208, 215, 222, 223, 227, 233, 235, 241, 245, 252, 254, 255, 257, 268, 274, 286, 289], "q = (1/2, 1/2, 0)": [72, 84, 91, 93, 118, 120, 126, 131, 136, 136, 141, 145, 146, 151, 166, 167, 176, 179, 184, 192, 193, 196, 199, 207, 217, 223, 228, 229, 229, 236, 241, 248, 251, 253, 259, 265, 279, 284, 292], "q = (0, 0, 1)": [84, 84, 90, 90, 91, 95, 96, 118, 123, 134, 137, 142, 160, 163, 165, 170, 179, 180, 186, 188, 190, 192, 205, 208, 213, 215, 229, 233, 237, 239, 244, 247, 251, 252, 265, 265, 280, 286, 303]}, "dispersion_cm-1": {"(ζ, 0, 0)": {"ζ = 0": [0, 0, 0, 101, 106, 108, 113, 116, 122, 127, 131, 157, 165, 167, 172, 175, 176, 177, 181, 186, 189, 199, 203, 203, 210, 215, 227, 228, 229, 231, 236, 240, 257, 267, 267, 270, 276, 292, 295], "ζ = 1/2": [73, 81, 88, 97, 106, 115, 119, 128, 138, 139, 139, 141, 149, 160, 163, 170, 177, 178, 190, 191, 194, 199, 200, 202, 207, 213, 222, 230, 231, 240, 240, 255, 258, 259, 260, 267, 270, 283, 291], "ζ = 1": [84, 84, 90, 90, 91, 95, 96, 118, 123, 134, 137, 142, 160, 163, 165, 170, 179, 180, 186, 188, 190, 192, 205, 208, 213, 215, 229, 233, 237, 239, 244, 247, 251, 252, 265, 265, 280, 286, 303]}, "(0, ζ, 0)": {"ζ = 0": [0, 0, 0, 101, 106, 108, 113, 116, 122, 127, 131, 157, 165, 167, 172, 175, 176, 177, 181, 186, 189, 199, 203, 203, 210, 215, 227, 228, 229, 231, 236, 240, 257, 267, 267, 270, 276, 292, 295], "ζ = 1/2": [50, 53, 87, 98, 105, 111, 114, 118, 120, 123, 131, 145, 151, 161, 164, 167, 172, 176, 180, 188, 188, 192, 204, 216, 219, 223, 230, 233, 236, 238, 242, 244, 251, 256, 261, 267, 279, 291, 296], "ζ = 1": [84, 84, 90, 90, 91, 95, 96, 118, 123, 134, 137, 142, 160, 163, 165, 170, 179, 180, 186, 188, 190, 192, 205, 208, 213, 215, 229, 233, 237, 239, 244, 247, 251, 252, 265, 265, 280, 286, 303]}, "(0, 0, ζ)": {"ζ = 0": [0, 0, 0, 101, 106, 108, 113, 116, 122, 127, 131, 157, 165, 167, 172, 175, 176, 177, 181, 186, 189, 199, 203, 203, 210, 215, 227, 228, 229, 231, 236, 240, 257, 267, 267, 270, 276, 292, 295], "ζ = 1/2": [50, 59, 97, 98, 101, 109, 111, 117, 125, 127, 130, 141, 151, 162, 166, 169, 171, 180, 181, 185, 192, 204, 205, 209, 213, 216, 216, 225, 225, 225, 241, 251, 253, 259, 267, 267, 277, 291, 303], "ζ = 1": [84, 84, 90, 90, 91, 95, 96, 118, 123, 134, 137, 142, 160, 163, 165, 170, 179, 180, 186, 188, 190, 192, 205, 208, 213, 215, 229, 233, 237, 239, 244, 247, 251, 252, 265, 265, 280, 286, 303]}}, "density_of_states": {"bin_width_cm-1": 20, "percent_of_modes": [0, 0, 1, 3, 6, 8, 9, 9, 10, 9, 11, 11, 11, 7, 5, 1]}, "mean_frequency_cm-1": 185, "mean_frequency_by_element_cm-1": {"Y": 156, "Fe": 220, "Ga": 156}, "debye_temperature_of_the_mean_frequency_K": 356, "widest_gap_cm-1": 0, "zero_point_energy_meV_per_atom": 34.5, "vibrational_free_energy_meV_per_atom": {"50 K": 34, "100 K": 32, "200 K": 16, "298 K": -11, "600 K": -135, "1000 K": -358}, "vibrational_entropy_J_per_K_mol_atoms": {"50 K": 2.0, "100 K": 8.7, "200 K": 21.4, "298 K": 30.3, "600 K": 47.1, "1000 K": 59.7}, "isochoric_heat_capacity_J_per_K_mol_atoms": {"50 K": 5.2, "100 K": 14.4, "200 K": 21.3, "298 K": 23.2, "600 K": 24.5, "1000 K": 24.8}, "isochoric_specific_heat_at_298_K_J_per_g_K": 0.358, "mean_on_site_force_constant_N_per_m": {"Y": 144, "Fe": 168, "Ga": 111}, "rms_displacement_along_one_axis_at_298_K_Å": {"Y": 0.077, "Fe": 0.066, "Ga": 0.081}, "rms_displacement_along_one_axis_at_0_K_Å": {"Y": 0.038, "Fe": 0.039, "Ga": 0.042}, "rms_displacement_by_axis_at_298_K_Å": {"Y": {"a": 0.079, "b": 0.08, "c": 0.072}, "Fe": {"a": 0.064, "b": 0.068, "c": 0.065}, "Ga": {"a": 0.085, "b": 0.074, "c": 0.084}}}, "ground_state": {"method": "r²SCAN", "program": "dft", "energy_above_hull_meV_per_atom": 0, "magnetic_order": "ferromagnetic"}, "notes_on_the_results": {"notes": ["The zone's boundary is listed only where a wave doubles the cell. The softest mode there has 59% of its kinetic energy on Ga, 23% on Fe and 19% on Y, and moves the atoms mostly along a.", "The spectrum has no gap wider than 6 cm⁻¹.", "The forces are those of its calculated ferromagnetic order at 0 K."]}, "run_times": {"this_property": ["r²SCAN single point, 126 runs (spin-polarised): from 20 s (13 atoms, 256 k-points) to 10 min (52 atoms, 64 k-points) on 16 vCPUs, summing to 8.2 h.", "phonopy, phonon spectrum and thermal properties from given force constants (13 atoms): 2 s on 4 vCPUs (AMD EPYC).", "phonopy, phonon density of states from given force constants (13 atoms): 2 s on 4 vCPUs (AMD EPYC).", "phonopy, phonon dispersion from given force constants (13 atoms): 2 s on 4 vCPUs (AMD EPYC).", "Together these used 131 vCPU-hours."]}}